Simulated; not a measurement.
{"formula": "LaAgSe2", "space_group": "P-42_1m", "property": "orbital make-up of the electronic states", "method": {"name": "r²SCAN+rVV10, with Löwdin's projections of the states", "program": "our DFT code", "known_error": "In our tests on 61 crystals, our DFT code and VASP agreed within 0.05 eV on a centre and 1 point on a share nine times in ten, but another choice of orbitals often changes a share by 10 to 60% of itself, and typically moves a centre by 0.1 eV, or by 0.3 for an early metal's d and 0.7 for a metal's p."}, "notes": ["Our DFT code projects the states on free atoms' orbitals, made orthogonal by Löwdin's method, and our own script averages over energy, so counts and shares are approximate.", "A shell's centre is the mean energy of the middle 80% of its filled states, over all its element's atoms, and its marks are the means around their 10% and 90% points. Its count includes its share of the bonds, so a formally empty shell has one too.", "Energies are from the valence-band top, and states are counted down to −12 eV, or −17 for La 5d and Se 4p. A shell may have gaps between its marks, so its centre is a mean and needn't be a level. Weight in a distant band can pull a mark far out, and the centre too.", "The shares of the highest filled and the lowest empty state are means over any states that are degenerate with them. Those within 0.3 eV can differ, since a flatter band nearby can outweigh that state.", "The d shell of La is wide enough to take in part of the neighbours' states, so its weight in the filled states can be too high.", "The f shell of La is empty in the free atom, so its count is mixed in from other states, and its weight in the filled states depends much on the projection.", "These states are calculated without spin–orbit coupling, which would split Se 4p.", "The remaining notes are on the crystal's structure and ground state.", "r²SCAN+rVV10 puts Cu's and Ag's filled d levels too high, so such a compound's gap is typically 0.6 to 1.1 eV too narrow, and can close."], "caution": "Some of these results are doubtful; see the notes after them.", "structure": {"cell": {"a": 6.957, "c": 4.546}, "sites": [["Ag", "2a", 0, 0, 0], ["La", "2c", 0, 0.5, 0.2459], ["Se", "4e", 0.2, 0.7, 0.7503]], "relaxed_in": "r²SCAN+rVV10", "starting_structure": "a calculated one, made by putting other elements into a structure from the Materials Project or the Crystallography Open Database and relaxing it with the learned potential PET-OMat"}, "values": {"filled_shells": {"Ag 4d": {"electrons_per_atom": 9.8, "centre_eV": -3.49, "lower_mark_eV": -4.2, "upper_mark_eV": -1.8}, "La 5d": {"electrons_per_atom": 1.8, "centre_eV": null, "lower_mark_eV": null, "upper_mark_eV": -1.2}, "La 4f": {"electrons_per_atom": 0.2, "centre_eV": -1.34, "lower_mark_eV": -3.2, "upper_mark_eV": -0.5}, "Se 4p": {"electrons_per_atom": 4.7, "centre_eV": -2.25, "lower_mark_eV": -4.1, "upper_mark_eV": -0.7}}, "shares_within_0.3_eV_of_the_valence_band_top_percent": {"Se 4p": 75, "Ag 4d": 19, "La 4f": 2, "La 5d": 1, "the rest": 3}, "shares_within_0.3_eV_of_the_conduction_band_bottom_percent": {"La 5d": 30, "Se 4p": 10, "La 4f": 2, "Ag 4d": 1, "the rest": 56}, "shares_of_the_highest_filled_state_percent": {"Se 4p": 79, "Ag 4d": 18, "La 5d": 1, "the rest": 2}, "shares_of_the_lowest_empty_state_percent": {"La 5d": 26, "Se 4p": 8, "Ag 4d": 1, "La 4f": 1, "the rest": 63}}, "ground_state": {"method": "r²SCAN+rVV10", "program": "our DFT code", "energy_above_hull_meV_per_atom": 54, "magnetic_order": "none"}, "notes_on_the_results": {"notes": ["Part of La 5d lies far down, among the s bands, which pull its lower mark down to −11.2 eV, and can pull its centre too, which comes out at −3.35 eV, so neither is given as a value.", "The rest of the states lies in shells that aren't named, such as most elements' outer s, or in no orbital, as between the atoms. At the conduction-band bottom it is so large that the named shells are a poor description. Most metals' empty p shells aren't projected on, so their neighbours' counts and shares take in part of that weight.", "The remaining notes are on the crystal's structure and ground state.", "Another structure of this formula, one built by analogy with a form of LaCuSe₂, in space group P2_1/c, lies 53 meV per atom below the crystal."]}, "run_times": {"this_property": ["Our DFT code, r²SCAN+rVV10 single point with density of states (8 atoms, 96 k-points, 768-point k-mesh for the density of states): 25 s on 16 vCPUs (AMD EPYC)."]}}